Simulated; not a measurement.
{"formula": "CsKSiTeS2", "space_group": "C2/m", "property": "spin–orbit splittings at the band edges", "method": {"name": "r²SCAN with spin–orbit coupling", "program": "dft", "known_error": "In our tests on 11 semiconductors with no atom heavier than tellurium, r²SCAN's split-off energies were typically 5% under the measured ones (in Carrier and Wei, arXiv:cond-mat/0403409), while its gaps are usually too narrow, and its spin splittings have had only one test against measurement (Sakano et al., arXiv:1205.3005)."}, "notes": ["The bands, and so the gap, were made self-consistent with spin–orbit coupling, with no atom moved.", "The crystal has an inversion, which with time reversal keeps every level twofold, so no band's spins are split.", "Coordinates of k are in the reciprocal axes of the conventional cell.", "The remaining notes are on the crystal's structure and ground state.", "The gap in r²SCAN+rVV10 is typically 20 to 30% too narrow, by our tests."], "structure": {"cell": {"a": 13.834, "b": 7.063, "c": 10.283, "beta": 127.68}, "sites": [["Cs", "4i", 0.2287, 0, 0.8489], ["K", "4i", 0.4265, 0, 0.625], ["Si", "4i", 0.1169, 0, 0.1741], ["Te", "4i", 0.1104, 0, 0.4078], ["S", "4g", 0, 0.2283, 0], ["S", "4i", 0.2903, 0, 0.2352]], "relaxed_in": "r²SCAN+rVV10", "starting_structure": "a calculated one from the Open Quantum Materials Database"}, "values": {"r²SCAN_gap_without_the_coupling_eV": 2.36, "r²SCAN_gap_with_the_coupling_eV": 2.3, "valence_top_at": "near k = (0.97, 0.01, 0)", "conduction_bottom_at": "zone-boundary point k = (1, 0, −0.5)", "valence_spin_splitting_meV": 0, "valence_spin_splitting_coefficient_α_eV_Å": 0, "conduction_spin_splitting_meV": 0, "conduction_spin_splitting_coefficient_α_eV_Å": 0}, "ground_state": {"method": "r²SCAN+rVV10", "program": "dft", "energy_above_hull_meV_per_atom": 12, "magnetic_order": "none"}, "notes_on_the_results": {"notes": ["Without the coupling, the valence edge at the zone-boundary point k = (1, 0, 0) has three levels within 547 meV. With it, the second pair of levels there lies 460 meV lower than the first, and the third 682 meV lower. The closest fit to one threefold level has a split-off energy of 282 meV. That doesn't count as a value, since levels so far apart may be unrelated, and fit by chance.", "Without the coupling, the conduction edge isn't a threefold level that lies clear of the other bands, so it gets no split-off energy."]}, "run_times": {"this_property": ["r²SCAN single point, 2 runs (12 atoms): 14 s (30 k-points) and 24 s (108 k-points) on 4 vCPUs (Intel Xeon).", "r²SCAN single point with band energies (12 atoms, 30 k-points, bands at 63 k-points): 11 s on 16 vCPUs (Intel Xeon).", "r²SCAN single point with band energies (12 atoms, 30 k-points, bands at 21 k-points): 19 s on 4 vCPUs (Intel Xeon).", "r²SCAN+SOC single point with band energies (12 atoms, 30 k-points, with a search for the band edges over many further k-points): 17 s on 16 vCPUs (Intel Xeon).", "Together these used 11 vCPU-minutes."]}}